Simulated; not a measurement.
{"material": "amorphous B₀.₉Ti₀.₁O₁.₅₅ on 4H-SiC", "family": "amorphous insulators on GaN and silicon carbide", "design": {"channel": "4H-SiC", "host": "B", "guest": "Ti", "share": 0.1, "nitrogen": 0}, "what": "one periodic stack of amorphous B₀.₉Ti₀.₁O₁.₅₅ and 4H-SiC(0001), with two interfaces", "formula": "Ti5B42C120H24O85Si120", "method": "Quenched from the melt with the learned potential PET-MAD, and partly relaxed in r²SCAN with the channel's inner planes held. The barriers use this stack's line-up, HSE06 edges for the channel, and dielectric-dependent PBE0 edges for the vibrating glass. The channel is two mirrored halves, whose backs are capped with hydrogen and face each other across a gap.", "check_against_measurements": {"summary": "Barriers for holes were compared with 18 photoemission values from three groups, mostly of simple oxides on GaN. A change of insulator within one group's values was 0.63 eV off, against 1.03 eV for predicting no change, but among the metal oxides alone it was hardly better than predicting no change. Barriers for electrons failed the same check (1.6 eV off, no better than no change), and oxynitrides, the interface's own dipole and the other properties are unchecked.", "properties": {"barrier for holes": {"bar": "missed, with an error in a change of 0.63 eV, where 0.5 was allowed and predicting no change gives 1.03", "least_change_taken_as_resolved": "0.65 eV"}}, "failed": {"barrier for electrons": "an error in a change of 1.63 eV, against a bar of 0.50 and 1.60 for predicting no change"}}, "known_limit": "Against 12 measured cases on GaN and SiC, ten of this method's conduction edges were within about 0.8 eV, as often high as low. MgO's was about 3 eV too low, and that of an oxide of Al and Ti 1.5 eV too high. So a change in the barrier for electrons between insulators was no better than predicting none.", "caveats": ["By our own rule, a cell is partly crystallised if its cations' strongest Bragg peak is over half a perfect crystal's. Glassy ones have 0.15 to 0.4 of it, and some lie between.", "The hybrid's gaps of these glasses can miss those of real films by about 2 eV either way. Silica's is 9.9 eV against a measured 8.9 (Afanas'ev and Stesmans, 2000), and MgO's barriers on GaN are 2.3 eV for holes and 0.1 for electrons, against a measured 1.2 and 2.8 (Supardan and colleagues, 2019)."], "quench_ps": 13.8, "partly_crystallised": false, "strongest_bragg_peak_of_the_cations": 0.188, "barriers_ev": {"electrons": 2.305, "holes": 3.231}, "r2scan_gap_at_one_k_point_ev": 2.547, "largest_force_left_ev_angstrom": 0.064, "structure_from_learned_potential": {"lattice_angstrom": [[9.228, 5.328, 0.0], [-9.228, 5.328, 0.0], [0.0, 0.0, 47.517]], "sites_fractional": [["Si", 0.0015, 0.5056, 0.5765], ["Si", 0.1704, 0.8369, 0.5753], ["Si", 0.9952, 0.9973, 0.5779], ["Si", 0.1633, 0.3366, 0.5758], ["Si", 0.3293, 0.6699, 0.5771], ["Si", 0.328, 0.1596, 0.5772], ["Si", 0.4969, 0.5002, 0.5773], ["Si", 0.6617, 0.8372, 0.5766], ["Si", 0.5026, 0.9985, 0.5756], ["Si", 0.6647, 0.3321, 0.5767], ["Si", 0.8308, 0.6655, 0.5779], ["Si", 0.8396, 0.1734, 0.5759], ["C", 0.1655, 0.6696, 0.5625], ["C", 0.3367, 0.0012, 0.5626], ["C", 0.1633, 0.1658, 0.5645], ["C", 0.3317, 0.5022, 0.5642], ["C", 0.4967, 0.8315, 0.5623], ["C", 0.4957, 0.3314, 0.5647], ["C", 0.6653, 0.6689, 0.5648], ["C", 0.8324, 0.0013, 0.5638], ["C", 0.669, 0.1677, 0.5636], ["C", 0.8314, 0.5004, 0.564], ["C", 0.9989, 0.8331, 0.5645], ["C", 0.0006, 0.3393, 0.5622], ["Si", 0.1666, 0.6672, 0.5234], ["Si", 0.3341, 0.0002, 0.5233], ["Si", 0.1658, 0.1661, 0.5242], ["Si", 0.3331, 0.5006, 0.524], ["Si", 0.4991, 0.8326, 0.5233], ["Si", 0.4988, 0.3328, 0.5242], ["Si", 0.6664, 0.6671, 0.5243], ["Si", 0.8333, 0.0001, 0.5239], ["Si", 0.6673, 0.1669, 0.5237], ["Si", 0.8331, 0.5002, 0.524], ["Si", 0.9994, 0.8331, 0.5241], ["Si", 0.0, 0.3346, 0.5232], ["C", 0.1667, 0.5, 0.5106], ["C", 0.3333, 0.8333, 0.5106], ["C", 0.1667, 1.0, 0.5106], ["C", 0.3333, 0.3333, 0.5106], ["C", 0.5, 0.6667, 0.5106], ["C", 0.5, 0.1667, 0.5106], ["C", 0.6667, 0.5, 0.5106], ["C", 0.8333, 0.8333, 0.5106], ["C", 0.6667, 1.0, 0.5106], ["C", 0.8333, 0.3333, 0.5106], ["C", 0.0, 0.6667, 0.5106], ["C", 0.0, 0.1667, 0.5106], ["Si", 0.1667, 0.5, 0.4707], ["Si", 0.3333, 0.8333, 0.4707], ["Si", 0.1667, 1.0, 0.4707], ["Si", 0.3333, 0.3333, 0.4707], ["Si", 0.5, 0.6667, 0.4707], ["Si", 0.5, 0.1667, 0.4707], ["Si", 0.6667, 0.5, 0.4707], ["Si", 0.8333, 0.8333, 0.4707], ["Si", 0.6667, 1.0, 0.4707], ["Si", 0.8333, 0.3333, 0.4707], ["Si", 0.0, 0.6667, 0.4707], ["Si", 0.0, 0.1667, 0.4707], ["C", 0.1667, 0.6667, 0.4575], ["C", 0.3333, 0.0, 0.4575], ["C", 0.1667, 0.1667, 0.4575], ["C", 0.3333, 0.5, 0.4575], ["C", 0.5, 0.8333, 0.4575], ["C", 0.5, 0.3333, 0.4575], ["C", 0.6667, 0.6667, 0.4575], ["C", 0.8333, 0.0, 0.4575], ["C", 0.6667, 0.1667, 0.4575], ["C", 0.8333, 0.5, 0.4575], ["C", 0.0, 0.8333, 0.4575], ["C", 0.0, 0.3333, 0.4575], ["Si", 0.1667, 0.6667, 0.4177], ["Si", 0.3333, 0.0, 0.4177], ["Si", 0.1667, 0.1667, 0.4177], ["Si", 0.3333, 0.5, 0.4177], ["Si", 0.5, 0.8333, 0.4177], ["Si", 0.5, 0.3333, 0.4177], ["Si", 0.6667, 0.6667, 0.4177], ["Si", 0.8333, 0.0, 0.4177], ["Si", 0.6667, 0.1667, 0.4177], ["Si", 0.8333, 0.5, 0.4177], ["Si", 0.0, 0.8333, 0.4177], ["Si", 0.0, 0.3333, 0.4177], ["C", 1.0, 0.5, 0.4046], ["C", 0.1667, 0.8333, 0.4046], ["C", 0.0, 0.0, 0.4046], ["C", 0.1667, 0.3333, 0.4046], ["C", 0.3333, 0.6667, 0.4046], ["C", 0.3333, 0.1667, 0.4046], ["C", 0.5, 0.5, 0.4046], ["C", 0.6667, 0.8333, 0.4046], ["C", 0.5, 1.0, 0.4046], ["C", 0.6667, 0.3333, 0.4046], ["C", 0.8333, 0.6667, 0.4046], ["C", 0.8333, 0.1667, 0.4046], ["Si", 1.0, 0.5, 0.3648], ["Si", 0.1667, 0.8333, 0.3648], ["Si", 0.0, 0.0, 0.3648], ["Si", 0.1667, 0.3333, 0.3648], ["Si", 0.3333, 0.6667, 0.3648], ["Si", 0.3333, 0.1667, 0.3648], ["Si", 0.5, 0.5, 0.3648], ["Si", 0.6667, 0.8333, 0.3648], ["Si", 0.5, 1.0, 0.3648], ["Si", 0.6667, 0.3333, 0.3648], ["Si", 0.8333, 0.6667, 0.3648], ["Si", 0.8333, 0.1667, 0.3648], ["C", 0.1667, 0.6667, 0.3515], ["C", 0.3333, 0.0, 0.3515], ["C", 0.1667, 0.1667, 0.3515], ["C", 0.3333, 0.5, 0.3515], ["C", 0.5, 0.8333, 0.3515], ["C", 0.5, 0.3333, 0.3515], ["C", 0.6667, 0.6667, 0.3515], ["C", 0.8333, 0.0, 0.3515], ["C", 0.6667, 0.1667, 0.3515], ["C", 0.8333, 0.5, 0.3515], ["C", 0.0, 0.8333, 0.3515], ["C", 0.0, 0.3333, 0.3515], ["H", 0.1667, 0.6667, 0.329], ["H", 0.3333, 0.0, 0.329], ["H", 0.1667, 0.1667, 0.329], ["H", 0.3333, 0.5, 0.329], ["H", 0.5, 0.8333, 0.329], ["H", 0.5, 0.3333, 0.329], ["H", 0.6667, 0.6667, 0.329], ["H", 0.8333, 0.0, 0.329], ["H", 0.6667, 0.1667, 0.329], ["H", 0.8333, 0.5, 0.329], ["H", 0.0, 0.8333, 0.329], ["H", 0.0, 0.3333, 0.329], ["Si", 0.0027, 0.5041, 0.0009], ["Si", 0.1678, 0.8392, 0.001], ["Si", 0.9958, 0.003, 0.002], ["Si", 0.1673, 0.3337, 0.0014], ["Si", 0.3252, 0.666, 0.0001], ["Si", 0.3276, 0.1606, 0.9997], ["Si", 0.4875, 0.4965, 0.9989], ["Si", 0.6678, 0.8344, 0.999], ["Si", 0.5043, 0.0056, 0.0004], ["Si", 0.6666, 0.339, 0.9988], ["Si", 0.8318, 0.6667, 0.9997], ["Si", 0.8268, 0.1664, 0.0005], ["C", 0.1651, 0.6715, 0.0142], ["C", 0.336, 0.0014, 0.0138], ["C", 0.1659, 0.1666, 0.0141], ["C", 0.3297, 0.5029, 0.0142], ["C", 0.4986, 0.8332, 0.0115], ["C", 0.4952, 0.3323, 0.0114], ["C", 0.6615, 0.6636, 0.0116], ["C", 0.8287, 0.0011, 0.014], ["C", 0.6658, 0.1726, 0.0139], ["C", 0.8337, 0.5016, 0.013], ["C", 0.9975, 0.8347, 0.0132], ["C", 0.9978, 0.3325, 0.0124], ["Si", 0.1665, 0.6678, 0.0535], ["Si", 0.3342, 0.0004, 0.0533], ["Si", 0.1669, 0.1667, 0.0534], ["Si", 0.3332, 0.5009, 0.0534], ["Si", 0.4998, 0.8331, 0.0524], ["Si", 0.499, 0.333, 0.0523], ["Si", 0.6653, 0.6659, 0.0523], ["Si", 0.8321, 0.0, 0.0533], ["Si", 0.6665, 0.1682, 0.0532], ["Si", 0.8333, 0.5002, 0.0529], ["Si", 0.9993, 0.8331, 0.0531], ["Si", 0.9994, 0.3329, 0.0528], ["C", 0.1667, 0.5, 0.0661], ["C", 0.3333, 0.8333, 0.0661], ["C", 0.1667, 1.0, 0.0661], ["C", 0.3333, 0.3333, 0.0661], ["C", 0.5, 0.6667, 0.0661], ["C", 0.5, 0.1667, 0.0661], ["C", 0.6667, 0.5, 0.0661], ["C", 0.8333, 0.8333, 0.0661], ["C", 0.6667, 1.0, 0.0661], ["C", 0.8333, 0.3333, 0.0661], ["C", 0.0, 0.6667, 0.0661], ["C", 0.0, 0.1667, 0.0661], ["Si", 0.1667, 0.5, 0.106], ["Si", 0.3333, 0.8333, 0.106], ["Si", 0.1667, 1.0, 0.106], ["Si", 0.3333, 0.3333, 0.106], ["Si", 0.5, 0.6667, 0.106], ["Si", 0.5, 0.1667, 0.106], ["Si", 0.6667, 0.5, 0.106], ["Si", 0.8333, 0.8333, 0.106], ["Si", 0.6667, 1.0, 0.106], ["Si", 0.8333, 0.3333, 0.106], ["Si", 0.0, 0.6667, 0.106], ["Si", 0.0, 0.1667, 0.106], ["C", 0.1667, 0.6667, 0.1192], ["C", 0.3333, 0.0, 0.1192], ["C", 0.1667, 0.1667, 0.1192], ["C", 0.3333, 0.5, 0.1192], ["C", 0.5, 0.8333, 0.1192], ["C", 0.5, 0.3333, 0.1192], ["C", 0.6667, 0.6667, 0.1192], ["C", 0.8333, 0.0, 0.1192], ["C", 0.6667, 0.1667, 0.1192], ["C", 0.8333, 0.5, 0.1192], ["C", 0.0, 0.8333, 0.1192], ["C", 0.0, 0.3333, 0.1192], ["Si", 0.1667, 0.6667, 0.159], ["Si", 0.3333, 0.0, 0.159], ["Si", 0.1667, 0.1667, 0.159], ["Si", 0.3333, 0.5, 0.159], ["Si", 0.5, 0.8333, 0.159], ["Si", 0.5, 0.3333, 0.159], ["Si", 0.6667, 0.6667, 0.159], ["Si", 0.8333, 0.0, 0.159], ["Si", 0.6667, 0.1667, 0.159], ["Si", 0.8333, 0.5, 0.159], ["Si", 0.0, 0.8333, 0.159], ["Si", 0.0, 0.3333, 0.159], ["C", 1.0, 0.5, 0.1721], ["C", 0.1667, 0.8333, 0.1721], ["C", 0.0, 0.0, 0.1721], ["C", 0.1667, 0.3333, 0.1721], ["C", 0.3333, 0.6667, 0.1721], ["C", 0.3333, 0.1667, 0.1721], ["C", 0.5, 0.5, 0.1721], ["C", 0.6667, 0.8333, 0.1721], ["C", 0.5, 1.0, 0.1721], ["C", 0.6667, 0.3333, 0.1721], ["C", 0.8333, 0.6667, 0.1721], ["C", 0.8333, 0.1667, 0.1721], ["Si", 1.0, 0.5, 0.212], ["Si", 0.1667, 0.8333, 0.212], ["Si", 0.0, 0.0, 0.212], ["Si", 0.1667, 0.3333, 0.212], ["Si", 0.3333, 0.6667, 0.212], ["Si", 0.3333, 0.1667, 0.212], ["Si", 0.5, 0.5, 0.212], ["Si", 0.6667, 0.8333, 0.212], ["Si", 0.5, 1.0, 0.212], ["Si", 0.6667, 0.3333, 0.212], ["Si", 0.8333, 0.6667, 0.212], ["Si", 0.8333, 0.1667, 0.212], ["C", 0.1667, 0.6667, 0.2252], ["C", 0.3333, 0.0, 0.2252], ["C", 0.1667, 0.1667, 0.2252], ["C", 0.3333, 0.5, 0.2252], ["C", 0.5, 0.8333, 0.2252], ["C", 0.5, 0.3333, 0.2252], ["C", 0.6667, 0.6667, 0.2252], ["C", 0.8333, 0.0, 0.2252], ["C", 0.6667, 0.1667, 0.2252], ["C", 0.8333, 0.5, 0.2252], ["C", 0.0, 0.8333, 0.2252], ["C", 0.0, 0.3333, 0.2252], ["H", 0.1667, 0.6667, 0.2477], ["H", 0.3333, 0.0, 0.2477], ["H", 0.1667, 0.1667, 0.2477], ["H", 0.3333, 0.5, 0.2477], ["H", 0.5, 0.8333, 0.2477], ["H", 0.5, 0.3333, 0.2477], ["H", 0.6667, 0.6667, 0.2477], ["H", 0.8333, 0.0, 0.2477], ["H", 0.6667, 0.1667, 0.2477], ["H", 0.8333, 0.5, 0.2477], ["H", 0.0, 0.8333, 0.2477], ["H", 0.0, 0.3333, 0.2477], ["O", 0.9265, 0.1018, 0.812], ["O", 0.0457, 0.7357, 0.7826], ["O", 0.1724, 0.9718, 0.7429], ["O", 0.5608, 0.9053, 0.6526], ["B", 0.0193, 0.4265, 0.7601], ["O", 0.6446, 0.8534, 0.6109], ["B", 0.1017, 0.3145, 0.7284], ["O", 0.591, 0.6896, 0.7104], ["O", 0.086, 0.73, 0.889], ["O", 0.1865, 0.3395, 0.9674], ["B", 0.8294, 0.8355, 0.8637], ["O", 0.8828, 0.4019, 0.7552], ["Ti", 0.1588, 0.6528, 0.6355], ["O", 0.8239, 0.6579, 0.6121], ["Ti", 0.7532, 0.5162, 0.9387], ["O", 0.0283, 0.5232, 0.9668], ["O", 0.3153, 0.6806, 0.6109], ["O", 0.8801, 0.5242, 0.8228], ["B", 0.1582, 0.6026, 0.9526], ["B", 0.1503, 0.8563, 0.7254], ["O", 0.547, 0.7935, 0.8212], ["O", 0.8908, 0.8597, 0.8094], ["O", 0.1384, 0.3317, 0.61], ["O", 0.0729, 0.7202, 0.658], ["O", 0.1779, 0.8648, 0.9666], ["O", 0.6345, 0.5475, 0.9165], ["O", 0.903, 0.5429, 0.9174], ["O", 0.2855, 0.4146, 0.924], ["B", 0.6664, 0.1045, 0.9531], ["O", 0.6828, 0.7709, 0.8591], ["B", 0.1879, 0.8549, 0.67], ["O", 0.3351, 0.9758, 0.7788], ["B", 0.697, 0.3428, 0.6382], ["O", 0.6101, 0.7567, 0.9192], ["O", 0.3468, 0.5446, 0.7], ["B", 0.2023, 0.9928, 0.9539], ["O", 0.7471, 0.2494, 0.7168], ["O", 0.0139, 0.1614, 0.6451], ["O", 0.0676, 0.3852, 0.7085], ["O", 0.7975, 0.1545, 0.9661], ["O", 0.2255, 0.9827, 0.653], ["B", 0.046, 0.6349, 0.9105], ["O", 0.8101, 0.0476, 0.6876], ["O", 0.3166, 0.8237, 0.665], ["O", 0.5334, 0.0284, 0.966], ["O", 0.0658, 0.3284, 0.7554], ["O", 0.6579, 0.3225, 0.6104], ["B", 0.0088, 0.2342, 0.622], ["O", 0.6437, 0.5239, 0.7771], ["B", 0.5759, 0.1515, 0.9103], ["B", 0.3179, 0.5429, 0.6726], ["B", 0.0529, 0.4098, 0.6813], ["O", 0.5145, 0.9869, 0.6099], ["O", 0.1707, 0.8849, 0.6981], ["B", 0.0931, 0.6746, 0.7634], ["O", 0.1899, 0.8536, 0.6103], ["O", 0.0663, 0.7991, 0.8434], ["B", 0.9672, 0.2321, 0.8246], ["O", 0.4959, 0.181, 0.8972], ["B", 0.7701, 0.3502, 0.7369], ["O", 0.8394, 0.8575, 0.7072], ["B", 0.7503, 0.5909, 0.6361], ["B", 0.4602, 0.915, 0.6692], ["B", 0.9382, 0.4409, 0.8307], ["B", 0.5141, 0.774, 0.7929], ["B", 0.4212, 0.9331, 0.7654], ["O", 0.1228, 0.7257, 0.7364], ["O", 0.7648, 0.6534, 0.7357], ["B", 0.7201, 0.8355, 0.9375], ["O", 0.1152, 0.561, 0.7703], ["B", 0.9149, 0.9805, 0.8244], ["O", 0.8274, 0.6608, 0.9652], ["B", 0.9857, 0.9654, 0.9415], ["B", 0.5684, 0.6235, 0.908], ["B", 0.4614, 0.0476, 0.715], ["B", 0.5187, 0.5647, 0.6371], ["B", 0.3143, 0.4773, 0.8978], ["O", 0.6759, 0.4004, 0.7391], ["O", 0.6637, 0.2262, 0.6543], ["O", 0.448, 0.4788, 0.9646], ["O", 0.3164, 0.1839, 0.7679], ["B", 0.3113, 0.4134, 0.9516], ["O", 0.2912, 0.6506, 0.9659], ["O", 0.2023, 0.4539, 0.8809], ["O", 0.3037, 0.1185, 0.6109], ["O", 0.4912, 0.4965, 0.6114], ["Ti", 0.7553, 0.1844, 0.6823], ["O", 0.669, 0.1289, 0.9244], ["B", 0.4685, 0.5601, 0.7135], ["O", 0.9018, 0.9196, 0.6602], ["O", 0.9263, 0.3447, 0.6682], ["Ti", 0.3373, 0.246, 0.7318], ["O", 0.457, 0.4459, 0.7285], ["O", 0.0189, 0.5281, 0.6108], ["O", 0.6827, 0.8432, 0.9649], ["O", 0.0358, 0.4833, 0.8529], ["O", 0.4052, 0.5588, 0.6511], ["O", 0.0747, 0.2854, 0.8447], ["O", 0.9888, 0.0122, 0.9684], ["O", 0.4648, 0.852, 0.7795], ["B", 0.7315, 0.7329, 0.718], ["Ti", 0.9466, 0.7172, 0.8141], ["B", 0.8476, 0.9436, 0.6849], ["O", 0.5362, 0.6751, 0.778], ["B", 0.5977, 0.604, 0.7912], ["O", 0.4532, 0.5665, 0.8897], ["O", 0.1698, 0.2394, 0.7214], ["O", 0.8588, 0.9053, 0.927], ["O", 0.5165, 0.0175, 0.6903], ["O", 0.9176, 0.9725, 0.8534], ["B", 0.6139, 0.7262, 0.8339], ["B", 0.5696, 0.912, 0.624], ["B", 0.1068, 0.4086, 0.8595], ["O", 0.6766, 0.3586, 0.9643], ["O", 0.4595, 0.9668, 0.7376], ["O", 0.9031, 0.3123, 0.817], ["O", 0.7585, 0.4805, 0.6489], ["O", 0.1579, 0.6368, 0.9254], ["O", 0.6536, 0.6264, 0.6483], ["O", 0.2992, 0.1259, 0.9654], ["B", 0.2697, 0.039, 0.7644], ["O", 0.9813, 0.9794, 0.6123], ["O", 0.1756, 0.5136, 0.6653], ["B", 0.0131, 0.7652, 0.8704], ["O", 0.8738, 0.1898, 0.6101], ["B", 0.2409, 0.9877, 0.6252], ["O", 0.424, 0.1516, 0.7146], ["B", 0.6879, 0.5251, 0.75], ["B", 0.9646, 0.0179, 0.6394], ["O", 0.1126, 0.9786, 0.9316], ["O", 0.8851, 0.7607, 0.8772], ["O", 0.6198, 0.6157, 0.8198]]}, "structure_after_r2scan": {"lattice_angstrom": [[9.228, 5.328, 0.0], [-9.228, 5.328, 0.0], [0.0, 0.0, 47.517]], "sites_fractional": [["Si", 0.003, 0.5043, 0.5764], ["Si", 0.1717, 0.8358, 0.5755], ["Si", 0.9968, 0.9956, 0.5772], ["Si", 0.1651, 0.3354, 0.5758], ["Si", 0.3313, 0.6688, 0.5769], ["Si", 0.3293, 0.1583, 0.5773], ["Si", 0.4995, 0.5004, 0.5775], ["Si", 0.6639, 0.8354, 0.5759], ["Si", 0.5045, 0.9974, 0.5756], ["Si", 0.666, 0.3309, 0.577], ["Si", 0.8336, 0.6647, 0.5775], ["Si", 0.8408, 0.1717, 0.5757], ["C", 0.167, 0.6687, 0.5626], ["C", 0.3382, 0.0001, 0.5627], ["C", 0.1651, 0.1652, 0.5644], ["C", 0.3337, 0.5011, 0.5643], ["C", 0.4982, 0.8305, 0.5621], ["C", 0.4972, 0.3308, 0.5651], ["C", 0.6675, 0.6678, 0.5646], ["C", 0.8338, 0.0002, 0.5635], ["C", 0.6702, 0.1671, 0.5638], ["C", 0.8325, 0.4988, 0.564], ["C", 0.0008, 0.832, 0.5641], ["C", 0.002, 0.3381, 0.5622], ["Si", 0.1667, 0.667, 0.5234], ["Si", 0.3345, 1.0, 0.5234], ["Si", 0.1662, 0.1662, 0.5242], ["Si", 0.3334, 0.5004, 0.5241], ["Si", 0.4991, 0.8324, 0.5233], ["Si", 0.499, 0.3325, 0.5244], ["Si", 0.6668, 0.6669, 0.5242], ["Si", 0.8335, 0.9999, 0.5238], ["Si", 0.6676, 0.1668, 0.5238], ["Si", 0.8333, 0.4996, 0.524], ["Si", 0.9998, 0.8327, 0.524], ["Si", 0.0001, 0.3345, 0.5232], ["C", 0.1667, 0.5, 0.5106], ["C", 0.3333, 0.8333, 0.5106], ["C", 0.1667, 1.0, 0.5106], ["C", 0.3333, 0.3333, 0.5106], ["C", 0.5, 0.6667, 0.5106], ["C", 0.5, 0.1667, 0.5106], ["C", 0.6667, 0.5, 0.5106], ["C", 0.8333, 0.8333, 0.5106], ["C", 0.6667, 1.0, 0.5106], ["C", 0.8333, 0.3333, 0.5106], ["C", 0.0, 0.6667, 0.5106], ["C", 0.0, 0.1667, 0.5106], ["Si", 0.1667, 0.5, 0.4707], ["Si", 0.3333, 0.8333, 0.4707], ["Si", 0.1667, 1.0, 0.4707], ["Si", 0.3333, 0.3333, 0.4707], ["Si", 0.5, 0.6667, 0.4707], ["Si", 0.5, 0.1667, 0.4707], ["Si", 0.6667, 0.5, 0.4707], ["Si", 0.8333, 0.8333, 0.4707], ["Si", 0.6667, 1.0, 0.4707], ["Si", 0.8333, 0.3333, 0.4707], ["Si", 0.0, 0.6667, 0.4707], ["Si", 0.0, 0.1667, 0.4707], ["C", 0.1667, 0.6667, 0.4575], ["C", 0.3333, 0.0, 0.4575], ["C", 0.1667, 0.1667, 0.4575], ["C", 0.3333, 0.5, 0.4575], ["C", 0.5, 0.8333, 0.4575], ["C", 0.5, 0.3333, 0.4575], ["C", 0.6667, 0.6667, 0.4575], ["C", 0.8333, 0.0, 0.4575], ["C", 0.6667, 0.1667, 0.4575], ["C", 0.8333, 0.5, 0.4575], ["C", 0.0, 0.8333, 0.4575], ["C", 0.0, 0.3333, 0.4575], ["Si", 0.1667, 0.6667, 0.4177], ["Si", 0.3333, 0.0, 0.4177], ["Si", 0.1667, 0.1667, 0.4177], ["Si", 0.3333, 0.5, 0.4177], ["Si", 0.5, 0.8333, 0.4177], ["Si", 0.5, 0.3333, 0.4177], ["Si", 0.6667, 0.6667, 0.4177], ["Si", 0.8333, 0.0, 0.4177], ["Si", 0.6667, 0.1667, 0.4177], ["Si", 0.8333, 0.5, 0.4177], ["Si", 0.0, 0.8333, 0.4177], ["Si", 0.0, 0.3333, 0.4177], ["C", 1.0, 0.5, 0.4046], ["C", 0.1667, 0.8333, 0.4046], ["C", 0.0, 0.0, 0.4046], ["C", 0.1667, 0.3333, 0.4046], ["C", 0.3333, 0.6667, 0.4046], ["C", 0.3333, 0.1667, 0.4046], ["C", 0.5, 0.5, 0.4046], ["C", 0.6667, 0.8333, 0.4046], ["C", 0.5, 1.0, 0.4046], ["C", 0.6667, 0.3333, 0.4046], ["C", 0.8333, 0.6667, 0.4046], ["C", 0.8333, 0.1667, 0.4046], ["Si", 1.0, 0.5, 0.3648], ["Si", 0.1667, 0.8333, 0.3648], ["Si", 0.0, 0.0, 0.3648], ["Si", 0.1667, 0.3333, 0.3648], ["Si", 0.3333, 0.6667, 0.3648], ["Si", 0.3333, 0.1667, 0.3648], ["Si", 0.5, 0.5, 0.3648], ["Si", 0.6667, 0.8333, 0.3648], ["Si", 0.5, 1.0, 0.3648], ["Si", 0.6667, 0.3333, 0.3648], ["Si", 0.8333, 0.6667, 0.3648], ["Si", 0.8333, 0.1667, 0.3648], ["C", 0.1667, 0.6667, 0.3515], ["C", 0.3333, 0.0, 0.3515], ["C", 0.1667, 0.1667, 0.3515], ["C", 0.3333, 0.5, 0.3515], ["C", 0.5, 0.8333, 0.3515], ["C", 0.5, 0.3333, 0.3515], ["C", 0.6667, 0.6667, 0.3515], ["C", 0.8333, 0.0, 0.3515], ["C", 0.6667, 0.1667, 0.3515], ["C", 0.8333, 0.5, 0.3515], ["C", 0.0, 0.8333, 0.3515], ["C", 0.0, 0.3333, 0.3515], ["H", 0.1667, 0.6667, 0.329], ["H", 0.3333, 0.0, 0.329], ["H", 0.1667, 0.1667, 0.329], ["H", 0.3333, 0.5, 0.329], ["H", 0.5, 0.8333, 0.329], ["H", 0.5, 0.3333, 0.329], ["H", 0.6667, 0.6667, 0.329], ["H", 0.8333, 0.0, 0.329], ["H", 0.6667, 0.1667, 0.329], ["H", 0.8333, 0.5, 0.329], ["H", 0.0, 0.8333, 0.329], ["H", 0.0, 0.3333, 0.329], ["Si", 0.0046, 0.503, 0.001], ["Si", 0.1691, 0.8371, 0.001], ["Si", 0.9964, 0.001, 0.0016], ["Si", 0.1688, 0.3324, 0.001], ["Si", 0.3277, 0.6641, 0.0009], ["Si", 0.3285, 0.1586, 0.9995], ["Si", 0.4898, 0.4945, 0.999], ["Si", 0.668, 0.832, 0.9988], ["Si", 0.5044, 0.003, 0.0008], ["Si", 0.6691, 0.3366, 0.999], ["Si", 0.8336, 0.6652, 0.9996], ["Si", 0.8274, 0.1641, 0.0002], ["C", 0.1665, 0.6702, 0.0144], ["C", 0.3366, 0.9998, 0.0139], ["C", 0.1663, 0.1651, 0.0138], ["C", 0.3315, 0.5006, 0.0144], ["C", 0.5, 0.8317, 0.0119], ["C", 0.4971, 0.3304, 0.0113], ["C", 0.6631, 0.6624, 0.0115], ["C", 0.8296, 0.9993, 0.0137], ["C", 0.6669, 0.1706, 0.014], ["C", 0.8354, 0.5006, 0.0131], ["C", 0.9988, 0.8334, 0.0131], ["C", 0.9988, 0.331, 0.0121], ["Si", 0.1666, 0.6677, 0.0535], ["Si", 0.3343, 0.0002, 0.0532], ["Si", 0.1669, 0.1665, 0.0532], ["Si", 0.3333, 0.5002, 0.0534], ["Si", 0.5001, 0.8328, 0.0525], ["Si", 0.4992, 0.3323, 0.0522], ["Si", 0.6656, 0.6656, 0.0522], ["Si", 0.8322, 0.9998, 0.0531], ["Si", 0.6667, 0.1679, 0.0532], ["Si", 0.8337, 0.5, 0.0528], ["Si", 0.9995, 0.8328, 0.0529], ["Si", 0.9994, 0.3324, 0.0527], ["C", 0.1667, 0.5, 0.0661], ["C", 0.3333, 0.8333, 0.0661], ["C", 0.1667, 1.0, 0.0661], ["C", 0.3333, 0.3333, 0.0661], ["C", 0.5, 0.6667, 0.0661], ["C", 0.5, 0.1667, 0.0661], ["C", 0.6667, 0.5, 0.0661], ["C", 0.8333, 0.8333, 0.0661], ["C", 0.6667, 1.0, 0.0661], ["C", 0.8333, 0.3333, 0.0661], ["C", 0.0, 0.6667, 0.0661], ["C", 0.0, 0.1667, 0.0661], ["Si", 0.1667, 0.5, 0.106], ["Si", 0.3333, 0.8333, 0.106], ["Si", 0.1667, 1.0, 0.106], ["Si", 0.3333, 0.3333, 0.106], ["Si", 0.5, 0.6667, 0.106], ["Si", 0.5, 0.1667, 0.106], ["Si", 0.6667, 0.5, 0.106], ["Si", 0.8333, 0.8333, 0.106], ["Si", 0.6667, 1.0, 0.106], ["Si", 0.8333, 0.3333, 0.106], ["Si", 0.0, 0.6667, 0.106], ["Si", 0.0, 0.1667, 0.106], ["C", 0.1667, 0.6667, 0.1192], ["C", 0.3333, 0.0, 0.1192], ["C", 0.1667, 0.1667, 0.1192], ["C", 0.3333, 0.5, 0.1192], ["C", 0.5, 0.8333, 0.1192], ["C", 0.5, 0.3333, 0.1192], ["C", 0.6667, 0.6667, 0.1192], ["C", 0.8333, 0.0, 0.1192], ["C", 0.6667, 0.1667, 0.1192], ["C", 0.8333, 0.5, 0.1192], ["C", 0.0, 0.8333, 0.1192], ["C", 0.0, 0.3333, 0.1192], ["Si", 0.1667, 0.6667, 0.159], ["Si", 0.3333, 0.0, 0.159], ["Si", 0.1667, 0.1667, 0.159], ["Si", 0.3333, 0.5, 0.159], ["Si", 0.5, 0.8333, 0.159], ["Si", 0.5, 0.3333, 0.159], ["Si", 0.6667, 0.6667, 0.159], ["Si", 0.8333, 0.0, 0.159], ["Si", 0.6667, 0.1667, 0.159], ["Si", 0.8333, 0.5, 0.159], ["Si", 0.0, 0.8333, 0.159], ["Si", 0.0, 0.3333, 0.159], ["C", 1.0, 0.5, 0.1721], ["C", 0.1667, 0.8333, 0.1721], ["C", 0.0, 0.0, 0.1721], ["C", 0.1667, 0.3333, 0.1721], ["C", 0.3333, 0.6667, 0.1721], ["C", 0.3333, 0.1667, 0.1721], ["C", 0.5, 0.5, 0.1721], ["C", 0.6667, 0.8333, 0.1721], ["C", 0.5, 1.0, 0.1721], ["C", 0.6667, 0.3333, 0.1721], ["C", 0.8333, 0.6667, 0.1721], ["C", 0.8333, 0.1667, 0.1721], ["Si", 1.0, 0.5, 0.212], ["Si", 0.1667, 0.8333, 0.212], ["Si", 0.0, 0.0, 0.212], ["Si", 0.1667, 0.3333, 0.212], ["Si", 0.3333, 0.6667, 0.212], ["Si", 0.3333, 0.1667, 0.212], ["Si", 0.5, 0.5, 0.212], ["Si", 0.6667, 0.8333, 0.212], ["Si", 0.5, 1.0, 0.212], ["Si", 0.6667, 0.3333, 0.212], ["Si", 0.8333, 0.6667, 0.212], ["Si", 0.8333, 0.1667, 0.212], ["C", 0.1667, 0.6667, 0.2252], ["C", 0.3333, 0.0, 0.2252], ["C", 0.1667, 0.1667, 0.2252], ["C", 0.3333, 0.5, 0.2252], ["C", 0.5, 0.8333, 0.2252], ["C", 0.5, 0.3333, 0.2252], ["C", 0.6667, 0.6667, 0.2252], ["C", 0.8333, 0.0, 0.2252], ["C", 0.6667, 0.1667, 0.2252], ["C", 0.8333, 0.5, 0.2252], ["C", 0.0, 0.8333, 0.2252], ["C", 0.0, 0.3333, 0.2252], ["H", 0.1667, 0.6667, 0.2477], ["H", 0.3333, 0.0, 0.2477], ["H", 0.1667, 0.1667, 0.2477], ["H", 0.3333, 0.5, 0.2477], ["H", 0.5, 0.8333, 0.2477], ["H", 0.5, 0.3333, 0.2477], ["H", 0.6667, 0.6667, 0.2477], ["H", 0.8333, 0.0, 0.2477], ["H", 0.6667, 0.1667, 0.2477], ["H", 0.8333, 0.5, 0.2477], ["H", 0.0, 0.8333, 0.2477], ["H", 0.0, 0.3333, 0.2477], ["O", 0.9644, 0.0813, 0.8067], ["O", 0.1151, 0.7449, 0.7825], ["O", 0.227, 0.9799, 0.7449], ["O", 0.5818, 0.9127, 0.6521], ["B", 0.0871, 0.4447, 0.7547], ["O", 0.648, 0.8488, 0.6102], ["B", 0.1408, 0.296, 0.7241], ["O", 0.6118, 0.6783, 0.7099], ["O", 0.1177, 0.7064, 0.8868], ["O", 0.1905, 0.34, 0.9669], ["B", 0.8715, 0.8305, 0.8641], ["O", 0.9611, 0.4369, 0.7461], ["Ti", 0.1641, 0.6439, 0.6354], ["O", 0.8344, 0.6573, 0.6118], ["Ti", 0.7776, 0.5111, 0.9393], ["O", 0.0321, 0.5228, 0.9668], ["O", 0.3198, 0.68, 0.6109], ["O", 0.925, 0.5095, 0.8162], ["B", 0.1652, 0.592, 0.9531], ["B", 0.2025, 0.868, 0.7262], ["O", 0.6201, 0.8129, 0.8239], ["O", 0.921, 0.8353, 0.8062], ["O", 0.1407, 0.3313, 0.61], ["O", 0.0976, 0.7214, 0.6599], ["O", 0.181, 0.8609, 0.9664], ["O", 0.6521, 0.5245, 0.9162], ["O", 0.923, 0.5388, 0.9162], ["O", 0.2961, 0.4021, 0.9235], ["B", 0.6643, 0.0966, 0.9531], ["O", 0.7238, 0.7464, 0.862], ["B", 0.216, 0.8588, 0.6711], ["O", 0.3934, 0.9838, 0.7802], ["B", 0.7092, 0.3407, 0.638], ["O", 0.6107, 0.7227, 0.9209], ["O", 0.3664, 0.5218, 0.7], ["B", 0.205, 0.9886, 0.9536], ["O", 0.7842, 0.2586, 0.7154], ["O", 0.0181, 0.1551, 0.6441], ["O", 0.0829, 0.3282, 0.7017], ["O", 0.7963, 0.1505, 0.9658], ["O", 0.2468, 0.9828, 0.6532], ["B", 0.0671, 0.6176, 0.9093], ["O", 0.8287, 0.0458, 0.6867], ["O", 0.3421, 0.8302, 0.667], ["O", 0.5322, 0.0226, 0.9665], ["O", 0.1279, 0.3432, 0.7502], ["O", 0.6587, 0.3205, 0.6108], ["B", 0.0112, 0.2307, 0.6216], ["O", 0.6845, 0.5296, 0.7782], ["B", 0.5327, 0.0768, 0.9123], ["B", 0.3408, 0.5441, 0.6732], ["B", 0.0754, 0.3954, 0.6787], ["O", 0.5193, 0.9844, 0.6099], ["O", 0.1987, 0.8941, 0.699], ["B", 0.1631, 0.687, 0.7627], ["O", 0.1923, 0.8504, 0.6105], ["O", 0.0943, 0.7837, 0.8421], ["B", 0.0073, 0.2136, 0.8187], ["O", 0.4181, 0.049, 0.9017], ["B", 0.8263, 0.368, 0.7344], ["O", 0.8566, 0.8568, 0.707], ["B", 0.7648, 0.5885, 0.6359], ["B", 0.4859, 0.9201, 0.6703], ["B", 0.9799, 0.4236, 0.8243], ["B", 0.5865, 0.8009, 0.7955], ["B", 0.4935, 0.957, 0.768], ["O", 0.1954, 0.7433, 0.7361], ["O", 0.794, 0.6554, 0.7355], ["B", 0.7184, 0.8169, 0.9381], ["O", 0.1811, 0.57, 0.7684], ["B", 0.9453, 0.9588, 0.8202], ["O", 0.8339, 0.6579, 0.965], ["B", 0.9847, 0.9565, 0.9415], ["B", 0.5817, 0.5967, 0.9081], ["B", 0.5165, 0.0587, 0.7175], ["B", 0.5358, 0.5734, 0.6371], ["B", 0.3302, 0.4542, 0.8965], ["O", 0.7305, 0.4102, 0.7421], ["O", 0.6816, 0.2248, 0.6539], ["O", 0.4521, 0.4743, 0.9647], ["O", 0.3635, 0.1875, 0.7705], ["B", 0.3169, 0.408, 0.9514], ["O", 0.2961, 0.6453, 0.9669], ["O", 0.2216, 0.4231, 0.8782], ["O", 0.3052, 0.1153, 0.6109], ["O", 0.4992, 0.5026, 0.6117], ["Ti", 0.7835, 0.1881, 0.6809], ["O", 0.6585, 0.1113, 0.9242], ["B", 0.4924, 0.5468, 0.7135], ["O", 0.9145, 0.914, 0.6595], ["O", 0.9494, 0.3508, 0.6656], ["Ti", 0.376, 0.2402, 0.7336], ["O", 0.4882, 0.4392, 0.7296], ["O", 0.0216, 0.5255, 0.6109], ["O", 0.6801, 0.838, 0.9646], ["O", 0.068, 0.4606, 0.8479], ["O", 0.4324, 0.5848, 0.6517], ["O", 0.1086, 0.2636, 0.84], ["O", 0.9873, 0.0071, 0.968], ["O", 0.5509, 0.8932, 0.7838], ["B", 0.7539, 0.7295, 0.7178], ["Ti", 0.9923, 0.705, 0.8111], ["B", 0.8638, 0.9401, 0.6845], ["O", 0.5952, 0.6968, 0.7797], ["B", 0.638, 0.6087, 0.7926], ["O", 0.4709, 0.5374, 0.8887], ["O", 0.2057, 0.2156, 0.7204], ["O", 0.8566, 0.8907, 0.9271], ["O", 0.5516, 0.0183, 0.6918], ["O", 0.9431, 0.9565, 0.8492], ["B", 0.6566, 0.719, 0.8363], ["B", 0.5787, 0.9124, 0.6236], ["B", 0.1355, 0.3837, 0.8554], ["O", 0.6867, 0.3538, 0.9644], ["O", 0.5338, 0.9913, 0.7404], ["O", 0.9498, 0.2983, 0.8097], ["O", 0.7768, 0.4793, 0.6483], ["O", 0.1716, 0.6116, 0.9251], ["O", 0.6682, 0.6217, 0.6484], ["O", 0.3001, 0.1223, 0.9652], ["B", 0.3238, 0.0446, 0.7667], ["O", 0.9837, 0.9742, 0.6115], ["O", 0.1987, 0.5144, 0.6663], ["B", 0.0532, 0.7595, 0.87], ["O", 0.8761, 0.1861, 0.61], ["B", 0.2497, 0.985, 0.6253], ["O", 0.4731, 0.1577, 0.7171], ["B", 0.7305, 0.5315, 0.7511], ["B", 0.971, 0.0124, 0.6386], ["O", 0.1123, 0.9721, 0.9317], ["O", 0.9442, 0.7797, 0.8798], ["O", 0.6407, 0.6011, 0.8215]]}, "definitions": "The barrier for holes is the channel's valence edge less the insulator's, and that for electrons is the insulator's conduction edge less the channel's. By our own rule, the glass's valence edge passes over one filled level for every 20 anions, which in oxides usually puts it 0.2 to 0.7 eV under the highest, and with nitrogen can put it further. Its conduction edge passes over up to as many empty levels that are spread over fewer than ten atoms.", "run_times": ["r²SCAN and HSE06 on the channel's crystal (8 atoms): 8 s on 16 vCPUs (Intel Xeon).", "melt, quench and vibrations of the glass with PET-MAD, 6 runs (130 atoms): 2,050 to 2,421 s each on 4 vCPUs (Intel Xeon).", "r²SCAN relaxation of the glass in the DFT code, 6 runs (130 atoms): 234 to 874 s each on 16 vCPUs (AMD EPYC).", "levels of the glass in the DFT code, once with HSE06 and twice with dielectric-dependent PBE0, 6 runs (130 atoms): 256 to 439 s each on 16 vCPUs (AMD EPYC).", "melt and quench of the insulator on the channel with PET-MAD, 10 runs (300 atoms): 1,694 to 3,412 s each on 16 vCPUs (AMD EPYC).", "r²SCAN relaxation of the stack in the DFT code, 10 runs (396 atoms): 283 to 618 s each on 16 vCPUs (Intel Xeon)."]}